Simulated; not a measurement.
{"formula": "BaNb0.75Ti0.25O3", "space_group": "Pm-3m", "property": "random alloy", "of": {"alloy": "BaNb1-xTixO3", "x": 0.25}, "method": {"name": "r²SCAN on a special quasirandom cell of 80 atoms, at 0 K and without the entropy of mixing", "program": "The DFT code, and icet 4.0 for the arrangement", "known_error": "We have no test on such alloys, and in our tests on eight alloys of two metals, the mixing energy missed the measured or fitted one by 17 meV per atom on average, and by 48 in Cu–Au."}, "notes": ["In our tests two codes' mixing energies differed by up to 1.3 meV per atom, which here would be 0.03 eV in the interaction parameter.", "The cell holds only 4 Ti atoms, so it is a rough stand-in for a random alloy.", "The distances are means over each shared site's 6 nearest atoms.", "The formation energy is relative to bcc Ba, bcc Nb, ω-Ti (lower in r²SCAN than its usual form) and O₂ molecules."], "caution": "Some of these results are doubtful; see the notes after them.", "structure": {"cell": {"a": 4.075}, "sites": [["Ba", "1a", 0, 0, 0], [{"Nb": 0.75, "Ti": 0.25}, "1b", 0.5, 0.5, 0.5], ["O", "3c", 0, 0.5, 0.5]], "relaxed_in": "r²SCAN", "starting_structure": "one between the relaxed BaNbO3 and BaTiO3, both begun in the structure of BaNbO3, which is a calculated one from the Materials Project"}, "values": {"mixing_energy_meV_per_atom": -13.0, "interaction_parameter_eV_per_shared_site": -0.346, "formation_energy_eV_per_atom": -3.2, "net_spin_moment_μB_per_atom": 0.01, "density_g_per_cm3": 6.55, "volume_Å3_per_atom": 13.54, "volume_above_vegards_law_percent": 0.1, "mean_nearest_neighbour_distances_Å": {"Nb–O": 2.04, "Ti–O": 2.03}}, "ground_state": {"method": "r²SCAN", "program": "dft", "energy_above_hull_meV_per_atom": 0}, "notes_on_the_results": {"notes": ["The cell has no gap in r²SCAN, so HSE06 wasn't run.", "By a learned potential, BaTiO3 would distort in this structure and gain 15 meV per atom. Its energy and volume leave that out, while the alloy's cell was free to distort, so the mixing energy may be too low, and the departure from Vegard's law may be the distortion's.", "Among measured and predicted phases the hull is of Ba3TiNb2O9 (P-3m1) and BaNbO3 (Pm-3m), and lies 13 meV per atom below the end members in this structure, from which the mixing energy is taken.", "The mixing energy takes the end members on their usual meshes, and would be −11.8 meV per atom with them on the cell's own k-points. In our tests on small cells of metals, the k-points left errors of up to 4 meV per atom in the mixing energy.", "Neither end member was found to have moments, and the cell was started with parallel spins on Nb. Another cell, which was started without spin, gave a mixing energy of −13.0 meV per atom, at x = 0.25. No other start was tried, so a lower state may exist.", "The structure is the supercell's average, in BaNbO3's symmetry, and the atoms lie up to 0.08 Å from its sites. A learned potential took the relaxation's first steps, and DFT finished it.", "Another structure of this formula, one from Alexandria in space group Im-3m, lies 2 meV per atom above the crystal, which counts as a tie, and has nearly the same volume."]}, "run_times": {"this_property": ["The learned potential PET-MAD, first guess at the structure, which DFT may not use, 2 runs (5 atoms): 8 to 18 s each on 4 vCPUs (AMD EPYC).", "r²SCAN single point, 9 runs: from 4 s (5 atoms, 256 k-points, light settings) to 10 s (10 atoms, 128 k-points, spin-polarised, light settings) on 4 vCPUs (Intel Xeon), summing to 63 s.", "r²SCAN relaxation (5 atoms, 9×9×9 k-mesh, 4 steps): 6 s on 4 vCPUs (Intel Xeon).", "r²SCAN single point with band energies (5 atoms, 686 k-points, bands at 140 k-points): 8 s on 4 vCPUs (Intel Xeon).", "r²SCAN single point, 4 runs (5 atoms): from 5 s (686 k-points) to 9 s (12×12×12 k-mesh) on 4 vCPUs, summing to 31 s.", "r²SCAN single point, 2 runs (80 atoms, 108 k-points): 9.4 min and 44 min (spin-polarised) on 16 vCPUs (Intel Xeon).", "r²SCAN relaxation (5 atoms, 128 k-points, 4 steps): 9 s on 4 vCPUs (Intel Xeon).", "r²SCAN relaxation, 3 runs (80 atoms, 60 k-points, 4 steps): from 7.3 min to 20 min (spin-polarised) on 16 vCPUs (Intel Xeon), summing to 42 min.", "r²SCAN single point with band energies, 2 runs (5 atoms, 128 k-points): 5 s (bands at 44 k-points) and 5 s (bands at 4 k-points) on 4 vCPUs (Intel Xeon).", "The learned potential PET-OMat, relaxations of the shaken end members, with the choice of their supercell (80 atoms): 56 s on 4 vCPUs (AMD EPYC).", "icet and the learned potential PET-OMat, search for a special quasirandom structure, and its relaxation to start DFT from (80 atoms): 26 s on 4 vCPUs (AMD EPYC).", "Together these used 26 vCPU-hours.", "Its runs, timed or not, include those on its pure end members."]}}